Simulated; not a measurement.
{"formula": "SrTi(AsO4)2", "space_group": "P-3", "property": "spin–orbit splittings at the band edges", "method": {"name": "r²SCAN with spin–orbit coupling", "program": "dft", "known_error": "In our tests on 11 semiconductors with no atom heavier than tellurium, r²SCAN's split-off energies were typically 5% under the measured ones (in Carrier and Wei, arXiv:cond-mat/0403409), while its gaps are usually too narrow, and its spin splittings have had only one test against measurement (Sakano et al., arXiv:1205.3005)."}, "notes": ["The bands, and so the gap, were made self-consistent with spin–orbit coupling, with no atom moved.", "The crystal has an inversion, which with time reversal keeps every level twofold, so no band's spins are split.", "Coordinates of k are in the reciprocal axes of the conventional cell.", "The remaining notes are on the crystal's structure and ground state.", "In a wide-gap oxide of Ti, V, Nb, Ta, Mo or W, the gap in r²SCAN is typically 0 to 15% below the measured edge of absorption, by our tests."], "structure": {"cell": {"a": 5.113, "c": 7.154}, "sites": [["Sr", "1a", 0, 0, 0], ["Ti", "1b", 0, 0, 0.5], ["As", "2d", "1/3", "2/3", 0.2574], ["O", "2d", "1/3", "2/3", 0.0264], ["O", "6g", 0.0596, 0.3242, 0.3334]], "relaxed_in": "r²SCAN", "starting_structure": "a calculated one from the Alexandria database"}, "values": {"r²SCAN_gap_without_the_coupling_eV": 3.03, "r²SCAN_gap_with_the_coupling_eV": 3.02, "valence_top_at": "near k = (0.33, 0.33, 0.12)", "conduction_bottom_at": "M", "valence_spin_splitting_meV": 0, "valence_spin_splitting_coefficient_α_eV_Å": 0, "conduction_spin_splitting_meV": 0, "conduction_spin_splitting_coefficient_α_eV_Å": 0}, "ground_state": {"method": "r²SCAN", "program": "dft", "energy_above_hull_meV_per_atom": 49, "magnetic_order": "none"}, "notes_on_the_results": {"notes": ["Without the coupling, neither edge is a threefold level that lies clear of the other bands, so no split-off energy is given."]}, "run_times": {"this_property": ["r²SCAN+SOC single point with band energies (12 atoms, 72 k-points, with a search for the band edges over many further k-points): 8 s on 16 vCPUs (AMD EPYC)."]}}